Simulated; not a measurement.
{"formula": "UB2", "space_group": "P6/mmm", "property": "relaxed structure and ground state", "method": {"name": "PBE+D3", "program": "dft", "in_general": "The crystal is relaxed with density functional theory in a plane-wave PAW code, using PBE+D3, with spin. That is PBE, a GGA functional, with the D3(BJ) correction for dispersion forces. DFT starts from a learned potential's guess (PET-MAD or PET-OMat) where that lies near the starting structure, and from the starting structure too where the guess goes far. A few collinear magnetic orders are tried wherever a moment survives, and the relaxation keeps the starting symmetry unless such an order lowers it. All this is at 0 K, for perfectly ordered crystals, without zero-point energy, spin–orbit coupling or a Hubbard U.", "caveats": ["Spin–orbit coupling, which is left out, splits the 5f bands of uranium, and DFT can miss strong correlation in them, so the real states at the Fermi level may be quite different."]}, "notes": ["Uranium has no stable isotope, so this crystal is radioactive."], "values": {"volume_Å3_per_atom": 10.7, "density_g_per_cm3": 13.43, "formation_energy_eV_per_atom": -0.613, "band_gap_eV": 0.0, "magnetic_order": "none"}, "structure": {"cell": {"a": 3.048, "c": 3.99}, "sites": [["U", "1a", 0, 0, 0], ["B", "2d", "1/3", "2/3", 0.5]], "relaxed_in": "PBE+D3", "starting_structure": "a measured one from the Crystallography Open Database", "before_relaxation": {"space_group": "P6/mmm", "cell": {"a": 3.13, "c": 3.989}, "sites": [["U", "1a", 0, 0, 0], ["B", "2d", "1/3", "2/3", 0.5]]}}, "measured": ["Measured at an unlisted temperature: a = 3.130 Å and c = 3.989 Å (Toth et al., Monatshefte für Chemie - Chemical Monthly, 1961; COD 1510847). The relaxed volume is 5.2% smaller."], "notes_on_the_results": {"notes": ["Relaxed UB₂: space group P6/mmm, 3 atoms in the primitive cell, 10.70 Å³ per atom, 13.43 g/cm³", "Neighbours: U has 12 B at 2.66 Å and 6 U at 3.05 Å. B has 3 B at 1.76 Å and 6 U at 2.66 Å.", "Formation energy: −0.613 eV per atom, from α-U (space group Cmcm) and α-rhombohedral B (space group R-3m).", "Magnetism: no moments. No lower state came from starting with parallel or opposed spins.", "Band gap (PBE+D3): none, so it is a metal. The density of states at the Fermi level, averaged over about 0.1 eV, is 0.76 per eV per atom. Spin–orbit coupling, which is left out, splits the 5f bands of uranium, and DFT can miss strong correlation in them, so the real states at the Fermi level may be quite different."]}, "run_times": {"this_calculation": ["PBE+D3 single point, 10 runs: from 1 s (3 atoms, 12×12×12 k-mesh, light settings) to 9 s (6 atoms, 864 k-points, spin-polarised, light settings) on 4 vCPUs (AMD EPYC), summing to 41 s.", "PBE+D3 relaxation, 2 runs (3 atoms): 7 s (1,296 k-points, 6 steps) and 17 s (8,228 k-points, 5 steps) on 4 vCPUs (AMD EPYC).", "PBE+D3 single point with band energies (3 atoms, 1,690 k-points, bands at 452 k-points): 2 s on 4 vCPUs (AMD EPYC).", "s-dftd3, D3 dispersion energies at several volumes (3 atoms): 1 s on 4 vCPUs (Intel Xeon).", "Together these used 4.5 vCPU-minutes."]}}